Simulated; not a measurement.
{"formula": "CuF2", "space_group": "P2_1/c", "property": "the formation energy and the cohesive energy", "method": {"name": "the RPA on formation and cohesion, starting from the crystal as relaxed in r²SCAN", "program": "VASP 6.6.1", "as_run": ["VASP calculated the energy by the RPA, with exact exchange, on r²SCAN's orbitals, for the structure that r²SCAN relaxed, and moved no atom."], "by_quantity": ["formation energy, cohesive energy: RPA"], "in_general": "Exact exchange plus correlation in the random-phase approximation (RPA), on r²SCAN's orbitals, for the relaxed crystal, its elements and most free atoms, without vibrations. It takes metals and magnets. In our tests it missed 41 measured formation enthalpies by 0.05 eV per atom on average, and r²SCAN by 0.07. Twelve light insulators' cohesive energies were 0.1 to 0.4 eV per atom below the measurements in Goldzak et al. (2022). VASP gives the exchange and correlation energies. In a second check, our DFT code repeats them for the crystal and most elements, but no free atom. Our own scripts combine and extrapolate runs with several cutoffs, k-meshes, boxes and frozen cores.", "caveats": ["In our tests on six magnetic compounds with O, S or F and no f element, VASP's RPA missed the measured formation enthalpies by 0.05 eV per atom on average (r²SCAN by 0.08), and bound NiO 0.12 too weakly.", "The error is judged from the changes with the k-mesh and from tests against a second program. The cohesive energy's error also has an allowance for the free atoms, which is largest, and partly a guess, for an open d shell. Both errors leave out the RPA's own error.", "The RPA's orbitals, r²SCAN's and not PBEsol's, were chosen here partly because they matched measured energies and volumes slightly better, in tests that may have included this crystal."]}, "notes": ["VASP calculated the energy by the RPA, with exact exchange, on r²SCAN's orbitals, for the structure that r²SCAN relaxed, and moved no atom.", "In our tests on six magnetic compounds with O, S or F and no f element, VASP's RPA missed the measured formation enthalpies by 0.05 eV per atom on average (r²SCAN by 0.08), and bound NiO 0.12 too weakly. Our DFT code's RPA bound NiO and MnO 0.03 and 0.09 more weakly than VASP's did, so a formation energy's error allows 0.03 eV for each μB.", "The error is judged from the changes with the k-mesh and from tests against a second program. The cohesive energy's error also has an allowance for the free atoms, which is largest, and partly a guess, for an open d shell. Both errors leave out the RPA's own error. The calculations went as far as 36 k-points for CuF₂, with reduced cutoffs on the finest mesh."], "structure": {"cell": {"a": 3.331, "b": 4.528, "c": 5.303, "beta": 120.58}, "sites": [["Cu", "2a", 0, 0, 0], ["F", "4e", 0.2483, 0.1993, 0.7904]], "relaxed_in": "r²SCAN", "starting_structure": "a measured one from the Crystallography Open Database"}, "values": {"formation_energy_by_the_RPA_in_eV_per_atom": -1.75, "cohesive_energy_by_the_RPA_in_eV_per_atom": 3.32}, "notes_on_the_results": {"notes": ["Formation energy by the RPA: −1.75 ± 0.04 eV per atom, from fcc Cu (space group Fm-3m) and F₂ molecules, whose energies were found beforehand. Solid Cu is as r²SCAN+rVV10 relaxed it.", "r²SCAN itself gives a formation energy of −1.833 eV per atom.", "Cohesive energy by the RPA: 3.32 ± 0.06 eV per atom, from free atoms, without zero-point motion. For comparison, it gives 3.26 for fcc Cu and 0.72 for F₂ molecules, in eV per atom.", "r²SCAN itself gives a cohesive energy of 3.72 eV per atom. On the same structure as the RPA, exact exchange alone gives 2.4 eV per atom.", "CuF₂ was run with spin, in the magnetic order that it was relaxed in, and r²SCAN's orbitals give it up to 0.8 μB on an atom."], "on_the_method": {"uncertainty_of_the_calculation": {"formation energy": "0.04 eV per atom", "cohesive energy": "0.06 eV per atom"}}}, "run_times": {"this_calculation": ["Choice of k-meshes: 2 s on 4 vCPUs (AMD EPYC).", "VASP, r²SCAN ground state, 2 runs (12 atoms, spin-polarised): 48 s (2×2×2 k-mesh) and 11 min (6×6×6 k-mesh) on 16 vCPUs (Intel Xeon).", "VASP, RPA@r²SCAN total energy with its ground state (12 atoms, 2×2×2 k-mesh, 540 eV cutoff, all bands, 360 eV response cutoff, spin-polarised): 2.7 h on 32 vCPUs (AMD EPYC).", "VASP, RPA@r²SCAN total energy at reduced cutoffs with its ground state, 3 runs (12 atoms, 400 eV cutoff, bands to 220 eV, 150 eV response cutoff, spin-polarised): from 11 min (2×2×2 k-mesh) to 81 min (36 k-points) on 32 vCPUs (AMD EPYC), summing to 1.8 h.", "Together these used 148 vCPU-hours."]}}